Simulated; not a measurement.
{"series": "Wet etching of SiF₃–CH₃, with 2 further water molecules", "what_changes": "the etchant", "about": "These values are gathered from the members' own records, and the series may have further members that aren't given here. A pair of members is compared in the methods that have both. The methods disagree on it if two put it in opposite orders, each by more than any stated margin, and it's otherwise too close to tell if one is within that margin. Signs are counted likewise. A percentage is null where the mean size is within the margin. Agreement between methods doesn't show that they're right.", "quantities": [{"quantity": "the free-energy barrier at 25 °C, in kJ/mol, as the largest rise from the separate reactants, their complex or an intermediate", "methods_and_checks": ["Each cluster is a free molecule, whose name gives the bond that breaks after a dash, or as atoms 1 and 2 of its SMILES, and one step's rate isn't a film's etch rate. The functionals' values are def2-TZVPD single points by PySCF 2.15.1, in SMD water unless another continuum is named, on B3LYP-D4's structures, which a learned potential proposed, and with B3LYP-D4's vibrations. Any CCSD(T) is Psi4 1.11's DLPNO, with MP2's correction to the basis limit and ωB97M-V's solvation. The separate reactants are the cluster alone, and the etchant with its waters, each at 1 mol/L but for water, which is pure. Every method's barrier is along the path whose top is the lowest found by ωB97M-V, though it may start from a minimum beside that path, and every method's highest free energy is on that same path, which needn't be the lowest by the other methods. These calculations missed their check against measurements. ωB97M-V's barriers are 13 kJ/mol (17%) off on average for molecules in water, and order 49 of 53 clearly different pairs rightly, but its differences are about as far off as the measured ones are large. Against films' etch rates it's 27 kJ/mol (30%) off for Si, Ge and their compounds, and 44 (54%) too low for metals' oxides. It orders only 24 of 35 clear pairs of films rightly, and wrongly makes nitride faster than silica in dilute HF, and Ge slower than Si in H₂O₂.", {"for": ["OH⁻", "H₃O⁺ (hydrolysis)"], "about": "Water's own path also runs in such a bath, so a barrier above water's doesn't mean that this etchant slows the step."}, {"for": ["H₃O⁺ (hydrolysis)"], "about": "H₃O⁺ has to stay beside the bond, and one of its own few waters attacks, so its barrier is probably higher than in a bath. "}], "members": [{"member": "water", "note": "Associative.", "ωB97M-V": 157.6, "PBE0-D3(BJ)": 150.0, "r²SCAN-D4": 134.9, "LC-ωPBE-D3(BJ)": 155.0, "CCSD(T)": 173.1, "ωB97M-V in C-PCM": 162.2}, {"member": "OH⁻", "note": "Associative.", "ωB97M-V": 141.8, "PBE0-D3(BJ)": 138.4, "r²SCAN-D4": 127.9, "LC-ωPBE-D3(BJ)": 140.1, "CCSD(T)": 150.5, "ωB97M-V in C-PCM": 142.3}, {"member": "H₃O⁺ (hydrolysis)", "note": "Associative.", "PBE0-D3(BJ)": 181.2, "r²SCAN-D4": 167.8, "LC-ωPBE-D3(BJ)": 182.4, "CCSD(T)": 198.8, "ωB97M-V in C-PCM": 198.3}, {"member": "HF", "note": "Associative.", "ωB97M-V": 142.6, "PBE0-D3(BJ)": 140.4, "r²SCAN-D4": 122.7, "LC-ωPBE-D3(BJ)": 144.6, "CCSD(T)": 153.4, "ωB97M-V in C-PCM": 153.6}, {"member": "F⁻", "note": "Associative.", "ωB97M-V": 129.9, "PBE0-D3(BJ)": 125.7, "r²SCAN-D4": 115.6, "LC-ωPBE-D3(BJ)": 127.2, "CCSD(T)": 138.7, "ωB97M-V in C-PCM": 128.1}, {"member": "HF₂⁻", "note": "Associative.", "ωB97M-V": 124.7, "PBE0-D3(BJ)": 132.5, "r²SCAN-D4": 108.1, "LC-ωPBE-D3(BJ)": 136.3, "CCSD(T)": 138.8, "ωB97M-V in C-PCM": 128.6}]}, {"quantity": "the path's highest free energy above the separate reactants at 25 °C, in kJ/mol", "methods_and_checks": ["Each cluster is a free molecule, whose name gives the bond that breaks after a dash, or as atoms 1 and 2 of its SMILES, and one step's rate isn't a film's etch rate. The functionals' values are def2-TZVPD single points by PySCF 2.15.1, in SMD water unless another continuum is named, on B3LYP-D4's structures, which a learned potential proposed, and with B3LYP-D4's vibrations. Any CCSD(T) is Psi4 1.11's DLPNO, with MP2's correction to the basis limit and ωB97M-V's solvation. The separate reactants are the cluster alone, and the etchant with its waters, each at 1 mol/L but for water, which is pure. Every method's barrier is along the path whose top is the lowest found by ωB97M-V, though it may start from a minimum beside that path, and every method's highest free energy is on that same path, which needn't be the lowest by the other methods. These calculations missed their check against measurements. ωB97M-V's barriers are 13 kJ/mol (17%) off on average for molecules in water, and order 49 of 53 clearly different pairs rightly, but its differences are about as far off as the measured ones are large. Against films' etch rates it's 27 kJ/mol (30%) off for Si, Ge and their compounds, and 44 (54%) too low for metals' oxides. It orders only 24 of 35 clear pairs of films rightly, and wrongly makes nitride faster than silica in dilute HF, and Ge slower than Si in H₂O₂.", {"for": ["OH⁻", "H₃O⁺ (hydrolysis)"], "about": "Water's own path also runs in such a bath, so a barrier above water's doesn't mean that this etchant slows the step."}, {"for": ["H₃O⁺ (hydrolysis)"], "about": "H₃O⁺ has to stay beside the bond, and one of its own few waters attacks, so its barrier is probably higher than in a bath. "}], "members": [{"member": "water", "ωB97M-V": 157.6, "PBE0-D3(BJ)": 150.0, "r²SCAN-D4": 134.9, "LC-ωPBE-D3(BJ)": 155.0, "CCSD(T)": 173.1, "ωB97M-V in C-PCM": 162.2}, {"member": "OH⁻", "ωB97M-V": 83.6, "PBE0-D3(BJ)": 88.6, "r²SCAN-D4": 75.5, "LC-ωPBE-D3(BJ)": 85.7, "CCSD(T)": 94.4, "ωB97M-V in C-PCM": 73.8}, {"member": "H₃O⁺ (hydrolysis)", "PBE0-D3(BJ)": 181.2, "r²SCAN-D4": 167.8, "LC-ωPBE-D3(BJ)": 182.4, "CCSD(T)": 198.8, "ωB97M-V in C-PCM": 198.3}, {"member": "HF", "ωB97M-V": 142.6, "PBE0-D3(BJ)": 140.4, "r²SCAN-D4": 122.7, "LC-ωPBE-D3(BJ)": 144.6, "CCSD(T)": 153.4, "ωB97M-V in C-PCM": 153.6}, {"member": "F⁻", "ωB97M-V": 108.3, "PBE0-D3(BJ)": 111.3, "r²SCAN-D4": 95.3, "LC-ωPBE-D3(BJ)": 112.7, "CCSD(T)": 117.5, "ωB97M-V in C-PCM": 104.8}, {"member": "HF₂⁻", "ωB97M-V": 124.7, "PBE0-D3(BJ)": 132.5, "r²SCAN-D4": 108.1, "LC-ωPBE-D3(BJ)": 136.3, "CCSD(T)": 138.8, "ωB97M-V in C-PCM": 128.6}]}, {"quantity": "the free energy of the whole reaction with the neutral reagent, between separate molecules with no explicit water at 25 °C, in kJ/mol", "methods_and_checks": ["Each cluster is a free molecule, whose name gives the bond that breaks after a dash, or as atoms 1 and 2 of its SMILES, and one step's rate isn't a film's etch rate. The functionals' values are def2-TZVPD single points by PySCF 2.15.1, in SMD water unless another continuum is named, on B3LYP-D4's structures, which a learned potential proposed, and with B3LYP-D4's vibrations. Any CCSD(T) is Psi4 1.11's DLPNO, with MP2's correction to the basis limit and ωB97M-V's solvation. The separate reactants are the cluster alone, and the etchant with its waters, each at 1 mol/L but for water, which is pure.", "Against eight measured equilibria, ωB97M-V's net reactions are 28 kJ/mol (109%) too favourable for the four in which HF replaces a borate's OH, and 6 (47%) off on average for the rest.", {"for": ["HF"], "about": "Against the NBS tables (Wagman et al., J. Phys. Chem. Ref. Data 11, Suppl. 2, 1982), ωB97M-V in SMD hydrates a lone HF 14 kJ/mol (43%) too weakly, and a water 4 kJ/mol (16%) too strongly, which by itself makes the side with HF too high."}], "members": [{"member": "water", "ωB97M-V": -81.3, "PBE0-D3(BJ)": -76.2, "r²SCAN-D4": -86.6, "LC-ωPBE-D3(BJ)": -76.2, "CCSD(T)": -84.9, "ωB97M-V in C-PCM": -90.8}, {"member": "HF", "ωB97M-V": -93.1, "PBE0-D3(BJ)": -87.0, "r²SCAN-D4": -101.4, "LC-ωPBE-D3(BJ)": -85.7, "CCSD(T)": -99.3, "ωB97M-V in C-PCM": -100.1}], "agreement": {"margin": 4.0, "all methods": {"on_each_member's_sign": {"agree": 2, "disagree": 0}, "on_each_pair's_order": {"agree": 1, "disagree": 0}}, "PBE0-D3(BJ) against ωB97M-V": {"on_each_member's_sign": {"agree": 2, "disagree": 0}, "on_each_pair's_order": {"agree": 1, "disagree": 0}, "mean_difference": 5.6, "mean_absolute_difference_as_percent_of_the_mean_size": 6.4, "mean_absolute_difference_in_changes_between_members_as_percent_of_their_mean_size": 8.5}, "r²SCAN-D4 against ωB97M-V": {"on_each_member's_sign": {"agree": 2, "disagree": 0}, "on_each_pair's_order": {"agree": 1, "disagree": 0}, "mean_difference": -6.8, "mean_absolute_difference_as_percent_of_the_mean_size": 7.8, "mean_absolute_difference_in_changes_between_members_as_percent_of_their_mean_size": 25.4}, "LC-ωPBE-D3(BJ) against ωB97M-V": {"on_each_member's_sign": {"agree": 2, "disagree": 0}, "on_each_pair's_order": {"agree": 1, "disagree": 0}, "mean_difference": 6.25, "mean_absolute_difference_as_percent_of_the_mean_size": 7.2, "mean_absolute_difference_in_changes_between_members_as_percent_of_their_mean_size": 19.5}, "CCSD(T) against ωB97M-V": {"on_each_member's_sign": {"agree": 2, "disagree": 0}, "on_each_pair's_order": {"agree": 1, "disagree": 0}, "mean_difference": -4.9, "mean_absolute_difference_as_percent_of_the_mean_size": 5.6, "mean_absolute_difference_in_changes_between_members_as_percent_of_their_mean_size": 22.0}, "ωB97M-V in C-PCM against ωB97M-V": {"on_each_member's_sign": {"agree": 2, "disagree": 0}, "on_each_pair's_order": {"agree": 1, "disagree": 0}, "mean_difference": -8.25, "mean_absolute_difference_as_percent_of_the_mean_size": 9.5, "mean_absolute_difference_in_changes_between_members_as_percent_of_their_mean_size": 21.2}}}]}